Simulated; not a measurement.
{"formula": "K5In3F14", "space_group": "P4/mnc", "property": "band gap", "method": {"name": "HSE06, without phonons or spin–orbit coupling, but for the values that name the coupling", "program": "dft"}, "structure": {"cell": {"a": 7.885, "c": 11.924}, "sites": [["K", "2a", 0, 0, 0], ["K", "8g", 0.2133, 0.7133, 0.25], ["In", "2b", 0, 0, 0.5], ["In", "4c", 0, 0.5, 0], ["F", "4e", 0, 0, 0.3273], ["F", "8h", 0.2526, 0.5945, 0], ["F", "16i", 0.0489, 0.3185, 0.1198]], "relaxed_in": "r²SCAN", "starting_structure": "a measured one from the Crystallography Open Database"}, "values": {"band_gap_eV": 7.03, "gap_type": "direct", "valence_top_at": "Γ", "conduction_bottom_at": "Γ", "least_direct_gap_eV": 7.03, "band_gap_with_spin_orbit_eV": 7.03}, "ground_state": {"method": "r²SCAN", "program": "dft", "energy_above_hull_meV_per_atom": 3, "band_gap_eV": 5.7, "magnetic_order": "none"}, "notes_on_the_results": {"notes": ["Spin–orbit coupling doesn't change the gap in r²SCAN on this structure, and so is taken not to change HSE06's."], "on_the_method": {"known_error": "In our tests on 19 halides to which it gave over 6 eV, HSE06 was 2 eV narrower than the measured gap on average."}}, "run_times": {"this_property": ["HSE06 single point with band energies (44 atoms, 8 k-points, bands at 3 k-points): 47 s on 16 vCPUs (AMD EPYC).", "r²SCAN+SOC single point with band energies (44 atoms, 18 k-points, with a search for the band edges over many further k-points): 35 s on 16 vCPUs (AMD EPYC).", "Together these used 22 vCPU-minutes.", "Of these, the runs added for a study of the band edges with spin–orbit coupling (methods run: r²SCAN+SOC) used 9.3 vCPU-minutes.", "A calculation may also rest on runs that weren't added for it."]}}